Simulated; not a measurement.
{"formula": "Zr13Pt2", "space_group": "P-1", "property": "relaxed structure and formation energy", "method": {"name": "r²SCAN", "program": "dft", "known_error": "On alloys and other crystals with few anions or none in our tests, it missed measured formation enthalpies by 0.05 eV per atom and volumes by 1.5% on average. Its competing phases and elements may have used any of our builds. Put on one zero, their energies agreed within 0.13 meV per atom in nine of ten, but about one magnetic run in fifty ended in another state."}, "notes": ["The values with spin–orbit coupling rest on a further run, with no atom moved. All the others leave it out.", "The hull is built from a list of measured and predicted phases of these elements, in the same method. Most of those were relaxed by a learned potential and then loosely by DFT, which in a few left the potential's cell as it was.", "In our tests the cohesive energies of 22 transition metals missed by 0.4 eV per atom on average, and a compound carries its elements' errors in proportion.", "The states at the Fermi level are averaged over about 0.1 eV.", "A label such as Zr1 counts that element's sites, in the structure's order.", "The formation energy is relative to ω-Zr (lower in r²SCAN than its usual form) and fcc Pt.", "Our list of phases has no other structure of this formula, so none was compared."], "structure": {"cell": {"a": 5.705, "b": 7.541, "c": 8.501, "alpha": 67.66, "beta": 78.91, "gamma": 82.21}, "sites": [["Zr", "1a", 0, 0, 0], ["Zr", "2i", 0.0522, 0.4266, 0.7115], ["Zr", "2i", 0.217, 0.1798, 0.2235], ["Zr", "2i", 0.2531, 0.5946, 0.9465], ["Zr", "2i", 0.2826, 0.9991, 0.6486], ["Zr", "2i", 0.4608, 0.3668, 0.4201], ["Zr", "2i", 0.486, 0.7908, 0.1402], ["Pt", "2i", 0.1405, 0.7814, 0.4294]], "relaxed_in": "r²SCAN", "before_relaxation": {"source": "a calculated one from the Alexandria database", "space_group": "P-1", "cell": {"a": 5.722, "b": 7.637, "c": 8.326, "alpha": 67.51, "beta": 79.55, "gamma": 82.08}, "sites": [["Zr", "1a", 0, 0, 0], ["Zr", "2i", 0.0549, 0.4174, 0.7153], ["Zr", "2i", 0.2069, 0.1808, 0.2248], ["Zr", "2i", 0.2551, 0.5922, 0.9461], ["Zr", "2i", 0.2941, 0.9973, 0.6536], ["Zr", "2i", 0.4512, 0.3712, 0.4169], ["Zr", "2i", 0.4824, 0.7948, 0.14], ["Pt", "2i", 0.1352, 0.7798, 0.442]]}}, "values": {"formation_energy_eV_per_atom": -0.268, "energy_above_hull_meV_per_atom": 68, "cohesive_energy_eV_per_atom": 5.96, "band_gap_eV": 0.0, "states_at_fermi_level_per_eV_per_atom": 1.0, "unenhanced_sommerfeld_coefficient_mJ_per_K2_per_mol_of_atoms": 2.37, "density_g_per_cm3": 7.9, "volume_Å3_per_atom": 22.08, "magnetic_order": "none", "formation_energy_with_spin_orbit_eV_per_atom": -0.268, "band_gap_with_spin_orbit_eV": 0.0, "states_at_fermi_level_with_spin_orbit_per_eV_per_atom": 1.01, "dimensions_of_bonding": 3, "is_polar": false, "nearest_neighbours_Å": {"Zr–Pt": 2.72, "Zr–Zr": 2.9}, "neighbours": {"Zr1": "12 Zr at 3.11 to 3.35 Å", "Zr2": "2 Pt at 2.74 and 2.86 Å and 11 Zr at 3.05 to 3.51 Å", "Zr3": "2 Pt at 2.89 and 3.34 Å and 11 Zr at 3.12 to 3.46 Å", "Zr4": "12 Zr at 3.05 to 3.46 Å [cuboctahedron]", "Zr5": "2 Pt at 2.78 and 3.18 Å and 10 Zr at 2.90 to 3.51 Å", "Zr6": "1 Pt at 2.72 Å and 10 Zr at 2.90 to 3.53 Å [1 more Pt at 3.42 Å]", "Zr7": "1 Pt at 2.82 Å and 12 Zr at 3.12 to 3.53 Å", "Pt": "9 Zr at 2.72 to 3.42 Å"}, "shortest_distances_of_other_pairs_Å": {"Pt–Pt": 3.96}, "lowest_mixture_of_other_formulas": [{"formula": "Zr3Pt", "space_group": "I-42m", "share_of_atoms": 0.533, "formation_energy_eV_per_atom": -0.63, "structure_is_from": "our own calculations"}, {"formula": "Zr", "share_of_atoms": 0.467}], "energy_above_that_mixture_meV_per_atom": 68}, "notes_on_the_results": {"notes": ["DFT reaches this structure both by itself and after a learned potential has taken the relaxation's first steps. No distortion of lower symmetry was looked for, except any that an order of spins or orbitals brings, so the crystal may be unstable against one.", "No lower state came from starting with parallel or opposed spins."]}, "run_times": {"relaxation_and_ground_state": ["The learned potential PET-MAD, first guess at the structure, which DFT may not use (15 atoms): 14 s on 4 vCPUs (AMD EPYC).", "r²SCAN single point, 25 runs (15 atoms): from 16 s (112 k-points, light settings) to 62 s (112 k-points, spin-polarised, light settings) on 16 vCPUs (Intel Xeon), summing to 14 min.", "r²SCAN relaxation, 2 runs (15 atoms): 25 s (45 k-points, 6 steps) and 92 s (140 k-points, 11 steps) on 16 vCPUs (Intel Xeon).", "r²SCAN single point with band energies (15 atoms, 168 k-points, bands at 370 k-points): 59 s on 16 vCPUs (Intel Xeon).", "r²SCAN single point with density of states (15 atoms, 60 k-points, 480-point k-mesh for the density of states): 19 s on 16 vCPUs (Intel Xeon).", "r²SCAN+SOC single point with density of states (15 atoms, 60 k-points, 480-point k-mesh for the density of states): 2.5 min on 16 vCPUs (Intel Xeon).", "Together these used 5.3 vCPU-hours."]}}